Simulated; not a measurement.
{"formula": "Ca2ScGaS5", "space_group": "Cmc2_1", "property": "effective masses", "method": {"name": "r²SCAN without spin–orbit coupling or phonons, as the bare bands' conductivity masses, averaged over each edge's carriers at 300 K", "program": "The DFT code and BoltzTraP2 26.3.1", "known_error": "In our tests against HSE06 with spin–orbit coupling, r²SCAN's mean masses were 8% off for the electrons of 12 semiconductors and 13% off for the holes of nine, which were mostly too light."}, "notes": ["A carrier's mass is the harmonic mean over directions.", "The distance to the next band is the least at one k-point, among the states within 0.1 eV of the edge.", "Coordinates of k are in the reciprocal axes of the conventional cell.", "The remaining notes are on the crystal's structure and ground state.", "The gap in r²SCAN is typically 20 to 30% too narrow, by our tests."], "values": {"electron_mass_mₑ": 0.64, "electron_masses_by_direction_mₑ": {"along a": 0.36, "along c": 0.68, "along b": 2.5}, "electron_density_of_states_mass_mₑ": 0.78, "effective_density_of_conduction_states_at_300_K_per_cm3": 1.7e+19, "conduction_bottom_at": "zone-boundary point k = (0, 1, 0)", "distance_to_the_next_conduction_band_eV": 0.35, "hole_mass_mₑ": 1.2, "hole_masses_by_direction_mₑ": {"along c": 1.1, "along b": 1.3, "along a": 1.4}, "hole_density_of_states_mass_mₑ": 1.2, "effective_density_of_valence_states_at_300_K_per_cm3": 3.2e+19, "valence_top_at": "Γ", "distance_to_the_next_valence_band_eV": 0.0}, "structure": {"cell": {"a": 3.762, "b": 16.899, "c": 11.946}, "sites": [["Ca", "4a", 0, 0.1141, 0], ["Ca", "4a", 0, 0.1299, 0.3563], ["Sc", "4a", 0, 0.2108, 0.6486], ["Ga", "4a", 0, 0.4425, 0.2409], ["S", "4a", 0, 0.0482, 0.6309], ["S", "4a", 0, 0.289, 0.0045], ["S", "4a", 0, 0.3119, 0.3007], ["S", "4a", 0, 0.3567, 0.6725], ["S", "4a", 0, 0.497, 0.9045]], "relaxed_in": "r²SCAN", "starting_structure": "a calculated one from the Alexandria database"}, "ground_state": {"method": "r²SCAN", "program": "dft", "energy_above_hull_meV_per_atom": 31, "magnetic_order": "none"}, "run_times": {"this_property": ["r²SCAN single point with band energies, 6 runs (18 atoms, 24 k-points): from 13 s (bands at 34 k-points) to 55 s (bands at 320 k-points) on 16 vCPUs (AMD EPYC), summing to 3.3 min.", "BoltzTraP2, band interpolation and Boltzmann transport (18 atoms, 8 bands, 417 irreducible k-points): 13 s on 4 vCPUs (AMD EPYC).", "Together these used 54 vCPU-minutes."]}}